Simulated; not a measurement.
{"formula": "La12Co5Ru", "space_group": "C2/m", "property": "orbital make-up of the electronic states", "method": {"name": "r²SCAN+rVV10, with Löwdin's projections of the states", "program": "our DFT code", "known_error": "In our tests on 61 crystals, our DFT code and VASP agreed within 0.05 eV on a centre and 1 point on a share nine times in ten, but another choice of orbitals often changes a share by 10 to 60% of itself, and typically moves a centre by 0.1 eV, or by 0.3 for an early metal's d and 0.7 for a metal's p."}, "notes": ["Our DFT code projects the states on free atoms' orbitals, made orthogonal by Löwdin's method, and our own script averages over energy, so counts and shares are approximate.", "A shell's centre is the mean energy of the middle 80% of its filled states, over all its element's atoms, and its marks are the means around their 10% and 90% points. Its count includes its share of the bonds, so a formally empty shell has one too.", "Energies are from the Fermi level, and states are counted down to −12 eV, or −17 for La 5d. A shell may have gaps between its marks, so its centre is a mean and needn't be a level. Weight in a distant band can pull a mark far out, and the centre too.", "Densities of states are of both spins, and are converged to about 5%, except beside narrow peaks and in dips. Those at the Fermi level are averaged over about 0.1 eV, so beside a steep edge they take in its tail.", "The rest of the states lies in shells that aren't named, such as most elements' outer s, or in no orbital, as between the atoms. Most metals' empty p shells aren't projected on, so their neighbours' counts and shares take in part of that weight.", "The d shell of La is wide enough to take in part of the neighbours' states, so its weight in the filled states and at the Fermi level can be too high.", "The f shell of La is empty in the free atom, so its count is mixed in from other states, and its weight in the filled states and at the Fermi level depends much on the projection.", "The remaining notes are on the crystal's structure and ground state.", "r²SCAN puts the magnetic metals Cr, Fe and Co too low in energy beside many of their compounds, so one that has been made can seem unstable, most of all where that element is among its competing phases."], "structure": {"cell": {"a": 7.095, "b": 12.231, "c": 12.638, "beta": 100.67}, "sites": [["La", "4i", 0.1227, 0, 0.3826], ["La", "4i", 0.2965, 0, 0.8857], ["La", "8j", 0.1287, 0.3305, 0.3821], ["La", "8j", 0.2044, 0.1662, 0.1137], ["Co", "2a", 0, 0, 0], ["Co", "4g", 0, 0.3337, 0], ["Co", "4h", 0, 0.1668, 0.5], ["Ru", "2d", 0, 0.5, 0.5]], "relaxed_in": "r²SCAN+rVV10", "starting_structure": "a calculated one from the Alexandria database"}, "values": {"filled_shells": {"La 5d": {"electrons_per_atom": 2.2, "centre_eV": -1.66, "lower_mark_eV": -2.7, "upper_mark_eV": -0.3}, "La 4f": {"electrons_per_atom": 0.2, "centre_eV": -1.47, "lower_mark_eV": -2.4, "upper_mark_eV": -0.3}, "Co 3d": {"electrons_per_atom": 8.0, "centre_eV": -1.61, "lower_mark_eV": -2.2, "upper_mark_eV": -1.2}, "Ru 4d": {"electrons_per_atom": 7.4, "centre_eV": -2.13, "lower_mark_eV": -2.8, "upper_mark_eV": -1.3}}, "states_at_the_fermi_level_per_eV_per_atom": 1.01, "mean_states_per_eV_per_atom_in_ranges_from_the_fermi_level": {"−1.5 to 0 eV": 1.23, "−0.3 to 0 eV": 0.77, "0 to 0.3 eV": 1.1, "0 to 1.5 eV": 1.42}, "shares_at_the_fermi_level_percent": {"La 5d": 68, "Co 3d": 7, "La 4f": 6, "Ru 4d": 1, "the rest": 18}, "states_at_the_fermi_level_per_eV_per_atom_of_its_element": {"La 5d": 1.03, "La 4f": 0.087, "Co 3d": 0.27, "Ru 4d": 0.24}}, "ground_state": {"method": "r²SCAN+rVV10", "program": "our DFT code", "energy_above_hull_meV_per_atom": 125, "magnetic_order": "none"}, "notes_on_the_results": {"notes": ["Within 1.5 eV of the Fermi level the density of states, per eV and atom and averaged over about 0.1 eV, is highest (3.62) at −1.35 eV. It stays above half of that from −2.38 to −1.18 eV, which reaches beyond those 1.5 eV. Within 1.5 eV of the Fermi level it is lowest (0.34) at −0.55 eV."]}, "run_times": {"this_property": ["Our DFT code, r²SCAN+rVV10 single point with density of states (18 atoms, 108 k-points, 726-point k-mesh for the density of states): 2.5 min on 16 vCPUs (AMD EPYC)."]}}